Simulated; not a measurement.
{"formula": "NaPuMoO4(SeO4)", "space_group": "I-4", "property": "magnetic ordering temperature, exchange couplings and magnons", "method": {"name": "r²SCAN+U (U = 1 eV on Pu and 2.7 eV on Mo) fit to collinear orders' energies, with a classical Monte Carlo", "program": "The DFT code and UppASD 6.0.2", "known_error": "Our tests had too few crystals with such spins to give its error."}, "notes": ["These values belong to the calculated collinear order, which may well not be the real one, and another order would have others.", "The couplings are from the energies of collinear orders, with the relaxed crystal held. 6 runs were made, in cells of up to 24 atoms. The k-meshes have 32 to 36 points. The order's distortion, which is averaged out of the structure, is left out of these runs too. It lowers the calculated order, so the model can understate that order's stability and its ordering temperature.", "The Curie–Weiss temperature is much rougher than an ordering temperature, and can have the wrong sign where couplings compete.", "With the same couplings, quantum spins S would have mean-field and Curie–Weiss temperatures (S + 1)/S times as large as these classical ones.", "With a U the couplings and magnons may still be too strong. Classical spins order too low, which can hide that in the temperature.", "The remaining notes are on the crystal's structure and ground state.", "With spin–orbit coupling a gap in r²SCAN+U is usually too narrow, so it needn't be nearer the real one than the gap without.", "r²SCAN+U can choose the wrong magnetic order, or give one to a crystal that really has none."], "caution": "The crystal's structure or ground state is in some doubt; see the notes after the results.", "structure": {"cell": {"a": 5.23, "c": 11.554}, "sites": [["Na", "2a", 0, 0, 0], ["Pu", "2c", 0, 0.5, 0.25], ["Mo", "2b", 0, 0, 0.5], ["Se", "2d", 0, 0.5, 0.75], ["O", "8g", 0.1305, 0.2513, 0.4151], ["O", "8g", 0.1418, 0.7223, 0.8288]], "relaxed_in": "r²SCAN+U (U = 1 eV on Pu and 2.7 eV on Mo)", "starting_structure": "a calculated one from the Open Quantum Materials Database"}, "values": {"curie_temperature_K": null}, "ground_state": {"method": "r²SCAN+U", "program": "dft", "energy_above_hull_meV_per_atom": 31, "magnetic_order": "ferromagnetic", "kind_of_order_is_decided_in_this_method": false}, "notes_on_the_results": {"notes": ["Because of the f moments of Pu, none of the figures below is given as a value.", "They are fitted to E = −Σ J e·e over pairs of unit vectors, so a positive J favours parallel spins. There are 3 couplings, out to 7.4 Å, which take in those of longer bonds. They have as many terms as there are energies, so nothing tests the fit. The spins are Pu 5.0 μB, by the orders' net moments. Spin–orbit coupling is left out, and the functional describes the f moments of Pu badly, so what follows may be far from the truth.", "The chief couplings in meV, each with the first atom's number of such neighbours: Pu–Pu +0.10 (4 at 5.23 Å), +0.03 (8 at 6.86 Å), +0.06 (4 at 7.40 Å).", "All of one atom's couplings add up to: Pu +0.89 meV.", "In the model this order is stable against every small turn, so no spiral, canting or other order lies lower.", "In a classical Monte Carlo (UppASD) it orders at 2.8 K, against 3.5 K in mean field. The Curie–Weiss temperature is +3.5 K for these classical spins.", "Magnons, by UppASD's linear spin-wave theory without anisotropy: their band is 0.46 meV wide, and the stiffness D of ħω = Dq² is 2.4 meV Å², the geometric mean of three principal values that run from 1.8 to 2.7. That is an exchange stiffness A of 0.03 pJ/m.", "The remaining notes are on the crystal's structure and ground state.", "The ground state's moments on plutonium are the spins alone, without the orbital moments that spin–orbit coupling brings. The real moments on plutonium, and their order, may be quite different, or they may vanish.", "The magnetic order is undecided, since the lowest states are too close to rank with confidence.", "The gap depends on the order: in r²SCAN+U and on the same k-points, another state, with opposed spins and no net moment, has a gap that is 0.10 eV wider.", "An order of the f orbitals shifts atoms by up to 0.01 Å, which is averaged out in the structure that is given."]}, "run_times": {"this_property": ["r²SCAN+U single point, 4 runs (24 atoms, spin-polarised): from 22 s to 1.8 min (both of those: 36 k-points) on 16 vCPUs, summing to 4.0 min.", "r²SCAN+U single point, 2 runs (24 atoms, 36 k-points, spin-polarised): 4.1 to 4.2 min each on 4 vCPUs (Intel Xeon).", "UppASD, classical Heisenberg Monte Carlo temperature scan with the model's ground state and spin waves (1 spin and 8 couplings per cell, supercells of some thousands of spins): 19 s on 16 vCPUs (AMD EPYC).", "Together these used 1.7 vCPU-hours."]}}